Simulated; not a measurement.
{"material": "amorphous Si₅₃Al₄₇ oxynitride with 41% N", "family": "silicate glasses and oxynitrides", "design": {"base": "Si", "second": "Al", "second_percent": 47, "third": null, "third_percent": 0, "fourth": null, "fourth_percent": 0, "nitrogen": 41}, "nominal_atomic_percent": {"Al": 19.07, "N": 24.37, "O": 35.06, "Si": 21.5}, "method": "One cell of this glass, which learned potentials quenched from the melt and DFT then relaxed. One cell's values scatter about the glass's. Springs kept the hot anions from pairing. So fast a quench leaves more disorder than a real glass has, and the composition may really crystallise or unmix. VASP then calculated the cells in r²SCAN+rVV10 at one k-point, without spin. A cell counts as relaxed if no force is over 0.15 eV/Å. A learned potential proposes how the ions follow a strain or a field, and directions in which it slides are pinned. That can leave one cell's modulus a fifth too high. The moduli are Voigt's averages, an upper bound. Neighbours are counted within 1.32 times the cation's usual distance to its three nearest anions, and their means are over the cations. The mean bond length averages each kind of bond's median. The formation energy is from the elements' crystals and molecules, whose runs had their own cutoff and k-meshes, with no correction. The electrons' responses are plain r²SCAN's. The spectrum is of independent electrons on a finer mesh, with the empty bands raised by HSE06's shift. Tauc's line is fitted where α is 30,000 to 200,000 per cm, and no gap is given where it ends well below the cells' lowest transitions. The index is at 633 nm, from ε∞ in a finite field, with that spectrum's dispersion.", "check_against_measurements": {"summary": "Against measurements on dense films and bulk glasses of oxides and oxynitrides, this method's mean error, and its root-mean-square error in a change, were: density 1% low and 5% (45 cases); Young's modulus 18% low and 21% (29 cases); index 1% high and 3% (34 cases); dielectric constant κ 3% low and 37% (76 cases); Tauc gap 13% low and 23% (31 cases, and 1 with no value). Over amorphous materials of all sorts, they were 1% high and 2% for 50 bond lengths, and 1% high and 13% for 53 coordination numbers. No formation energy or thermal conductivity was compared.", "properties": {"density": {"bar": "met", "least_change_taken_as_resolved": "12%"}, "Young's modulus": {"bar": "missed, with an error in a change of 21% (23% among films), against a bar of 11% and 64% for predicting no change", "least_change_taken_as_resolved": "26%"}, "refractive index": {"bar": "missed, with an error in a change of 4.1% among films, against a bar of 3.5% and 19% for predicting no change", "least_change_taken_as_resolved": "7%"}, "dielectric constant κ": {"bar": "missed, with an error in a change of 37% (45% among films), against a bar of 15% and 90% for predicting no change", "least_change_taken_as_resolved": "57%"}, "Tauc gap": {"bar": "missed, with an error in a change of 23%, against a bar of 9% and 39% for predicting no change", "least_change_taken_as_resolved": "26%"}, "mean bond length": {"bar": "missed, with an error in a change of 2.7% among films, against a bar of 2% and 22% for predicting no change", "least_change_taken_as_resolved": "4%"}, "mean coordination number": {"bar": "missed, with an error in a change of 13% (15% among films), against a bar of 10% and 69% for predicting no change", "least_change_taken_as_resolved": "17%"}}}, "atoms_in_the_cell": {"Al": 20, "N": 24, "O": 36, "Si": 21}, "density_g_per_cm3": 3.005, "youngs_modulus_gpa": 167.852, "mean_coordination": 4.171, "mean_bond_length_angstrom": 1.771, "formation_energy_ev_per_atom": -2.235, "bulk_modulus_gpa": 119.297, "shear_modulus_gpa": 66.318, "failures": [], "structure_from_the_learned_potential": {"cubic_cell_side_angstrom": 10.423, "positions_angstrom": {"Al": [[9.14, 3.779, 8.643], [1.372, 2.551, 2.881], [6.92, 2.84, 2.482], [4.702, 7.057, 4.363], [5.379, 0.455, 1.294], [6.949, 10.166, 9.059], [1.126, 5.1, 8.813], [8.454, 9.843, 6.511], [4.513, 5.461, 9.533], [7.343, 6.58, 5.104], [2.082, 10.217, 0.783], [3.538, 3.213, 7.846], [9.159, 3.747, 1.261], [5.392, 2.48, 5.254], [2.158, 7.289, 10.112], [0.92, 7.522, 2.356], [7.078, 9.048, 3.574], [6.016, 7.689, 7.739], [7.32, 6.094, 2.678], [6.42, 4.734, 7.405]], "N": [[8.523, 10.358, 10.105], [9.686, 4.712, 10.155], [2.277, 5.378, 10.281], [6.384, 6.92, 1.392], [9.701, 9.425, 7.899], [4.248, 5.075, 1.853], [2.688, 3.175, 1.776], [7.983, 2.296, 3.953], [3.901, 10.061, 6.789], [5.776, 8.532, 4.875], [8.551, 5.173, 5.186], [5.979, 8.699, 9.596], [6.858, 10.227, 2.083], [3.919, 10.036, 0.738], [1.088, 0.497, 9.74], [4.51, 4.749, 7.647], [0.157, 0.992, 4.446], [1.403, 1.316, 6.94], [3.428, 5.885, 5.078], [5.314, 2.307, 1.408], [4.042, 7.146, 0.143], [6.759, 9.508, 7.227], [4.253, 7.44, 7.201], [0.487, 7.057, 9.179]], "O": [[8.956, 1.057, 6.555], [1.848, 3.297, 8.572], [1.003, 8.766, 3.601], [9.699, 7.166, 6.621], [6.79, 6.415, 6.755], [5.44, 4.05, 10.002], [1.634, 8.441, 0.989], [8.016, 7.478, 3.638], [9.996, 6.799, 1.472], [8.069, 2.211, 1.149], [6.089, 5.927, 4.005], [3.804, 2.332, 6.25], [10.156, 4.817, 7.56], [6.156, 1.087, 9.877], [5.19, 3.164, 3.65], [4.052, 2.104, 9.063], [2.137, 5.724, 7.502], [5.745, 0.806, 5.248], [7.512, 3.782, 8.303], [7.724, 4.464, 2.145], [6.125, 6.286, 9.069], [4.091, 7.608, 2.828], [6.679, 3.513, 5.927], [8.289, 9.945, 4.641], [8.342, 7.258, 9.91], [9.349, 0.313, 2.354], [3.003, 8.771, 9.082], [9.937, 2.09, 8.712], [1.803, 5.825, 2.709], [10.38, 3.256, 2.297], [0.746, 5.737, 5.079], [2.626, 0.369, 4.651], [9.787, 3.135, 5.789], [1.991, 3.566, 4.266], [1.651, 0.658, 2.329], [1.603, 8.426, 7.002]], "Si": [[2.056, 5.173, 4.343], [6.771, 7.266, 10.243], [10.372, 1.627, 6.025], [9.933, 5.597, 6.089], [8.182, 0.53, 1.238], [9.707, 6.451, 10.329], [5.504, 9.823, 5.982], [3.552, 5.927, 6.777], [9.899, 0.096, 9.197], [2.558, 4.842, 1.424], [5.262, 2.475, 10.07], [0.174, 7.992, 7.731], [2.909, 0.893, 6.157], [1.327, 10.323, 3.763], [8.954, 0.875, 3.852], [3.141, 8.678, 7.422], [1.154, 1.815, 8.617], [4.346, 8.782, 10.155], [8.258, 3.492, 5.178], [4.708, 6.701, 1.667], [4.306, 3.403, 2.262]]}}, "structure_relaxed_by_dft": {"cubic_cell_side_angstrom": 10.41, "positions_angstrom": {"Al": [[9.132, 3.76, 8.637], [1.381, 2.545, 2.86], [6.916, 2.837, 2.487], [4.697, 7.056, 4.361], [5.372, 0.451, 1.311], [6.945, 10.148, 9.043], [1.13, 5.094, 8.787], [8.441, 9.84, 6.507], [4.465, 5.452, 9.539], [7.342, 6.576, 5.105], [2.077, 10.206, 0.788], [3.529, 3.211, 7.829], [9.144, 3.738, 1.261], [5.386, 2.491, 5.254], [2.15, 7.293, 10.103], [0.915, 7.511, 2.363], [7.076, 9.033, 3.575], [5.997, 7.682, 7.735], [7.324, 6.09, 2.675], [6.41, 4.749, 7.435]], "N": [[8.51, 10.339, 10.098], [9.683, 4.7, 10.144], [2.303, 5.378, 10.243], [6.382, 6.908, 1.384], [9.691, 9.427, 7.884], [4.246, 5.073, 1.846], [2.692, 3.166, 1.753], [7.968, 2.293, 3.959], [3.896, 10.049, 6.78], [5.771, 8.526, 4.864], [8.537, 5.164, 5.18], [5.97, 8.678, 9.572], [6.85, 10.206, 2.094], [3.914, 10.042, 0.722], [1.085, 0.503, 9.745], [4.5, 4.747, 7.635], [0.159, 0.987, 4.451], [1.41, 1.31, 6.938], [3.427, 5.873, 5.058], [5.313, 2.303, 1.41], [4.036, 7.144, 0.15], [6.745, 9.499, 7.219], [4.24, 7.431, 7.186], [0.487, 7.049, 9.162]], "O": [[8.931, 1.074, 6.542], [1.848, 3.295, 8.571], [1.006, 8.749, 3.612], [9.682, 7.148, 6.609], [6.778, 6.416, 6.75], [5.41, 4.036, 9.983], [1.626, 8.433, 0.998], [8.017, 7.469, 3.637], [9.981, 6.793, 1.466], [8.059, 2.204, 1.15], [6.087, 5.932, 3.998], [3.803, 2.336, 6.237], [10.14, 4.805, 7.557], [6.154, 1.078, 9.87], [5.186, 3.165, 3.649], [4.049, 2.081, 9.03], [2.125, 5.703, 7.467], [5.73, 0.816, 5.237], [7.5, 3.764, 8.305], [7.719, 4.46, 2.146], [6.098, 6.26, 9.052], [4.083, 7.606, 2.826], [6.665, 3.523, 5.934], [8.282, 9.928, 4.643], [8.328, 7.227, 9.875], [9.343, 0.31, 2.356], [2.989, 8.753, 9.07], [9.923, 2.068, 8.695], [1.8, 5.81, 2.691], [10.369, 3.239, 2.285], [0.746, 5.725, 5.061], [2.636, 0.383, 4.634], [9.783, 3.145, 5.78], [1.991, 3.544, 4.255], [1.647, 0.663, 2.329], [1.594, 8.415, 6.98]], "Si": [[2.058, 5.156, 4.329], [6.759, 7.243, 10.221], [10.361, 1.634, 6.028], [9.921, 5.577, 6.077], [8.171, 0.52, 1.243], [9.695, 6.434, 10.307], [5.498, 9.814, 5.97], [3.544, 5.916, 6.759], [9.883, 0.112, 9.187], [2.56, 4.833, 1.406], [5.249, 2.457, 10.056], [0.165, 7.99, 7.713], [2.912, 0.895, 6.148], [1.325, 10.314, 3.765], [8.942, 0.873, 3.856], [3.13, 8.668, 7.407], [1.168, 1.805, 8.617], [4.34, 8.775, 10.142], [8.238, 3.488, 5.185], [4.707, 6.698, 1.668], [4.303, 3.405, 2.257]]}}, "run_times": ["melt and quench on the learned potential PET-MAD-S 1.6 (with VASP's single points, to correct its pressure), 6 runs (99 to 101 atoms): 5,156 to 7,189 s each on 4 vCPUs (AMD EPYC).", "r²SCAN+rVV10 relaxation in VASP, 6 runs (99 to 101 atoms): 212 to 396 s each on 16 vCPUs (AMD EPYC, Intel Xeon).", "r²SCAN response to a field in VASP, 4 runs (101 atoms): 569 to 1,270 s each on 16 vCPUs (AMD EPYC, Intel Xeon).", "r²SCAN+rVV10 force constants in VASP, 4 runs (101 atoms): 338 to 622 s each on 16 vCPUs (AMD EPYC).", "r²SCAN+rVV10 elastic constants in VASP, 6 runs (99 to 101 atoms): 582 to 761 s each on 16 vCPUs (AMD EPYC, Intel Xeon).", "HSE06 levels in VASP, 4 runs (101 atoms): 85 to 147 s each on 16 vCPUs (AMD EPYC, Intel Xeon).", "r²SCAN optical spectrum in VASP, 4 runs (101 atoms): 279 to 694 s each on 16 vCPUs (AMD EPYC, Intel Xeon)."]}